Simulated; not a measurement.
{"conductor": "ZrN (rock salt)", "boundary": "Σ9 (114)[1-10] symmetric tilt boundary", "disorientation_deg": 38.9, "series": ["The resistance of grain boundaries in ZrN (rock salt): symmetric tilt about [1-10]", "The resistance of grain boundaries in ZrN (rock salt): the misorientation of the (114) twin, on other planes through [1-10]", "The resistance of the Σ9 (114)[1-10] symmetric tilt boundary in cubic conductors"], "method": "Landauer transmission at zero bias between two semi-infinite perfect crystals, from plane-wave PAW DFT in our DFT code, in r²SCAN, PBEsol and LDA, all on one structure. The junction's potential comes from a slab of 180 atoms, with about 15 Å or more of each crystal, k-points that span 57 Å or more, Fermi–Dirac occupations at 300 K and no search for lower electronic states. Each crystal's potential comes from a bulk run of its own. The plane waves fade out smoothly around 510 eV in r²SCAN, 480 eV in PBEsol and 510 eV in LDA. The conductance per area, G, is averaged over the electrons' energies at 300 K, with the atoms at rest, and is summed over 454 inequivalent k-points in r²SCAN, which the program refined. With G₁ and G₂ the perfect crystals' ballistic conductances, the specific resistance is 1/G − (1/G₁ + 1/G₂)/2, a formula that takes the arriving electrons' directions to be randomised. G is both spins' sum, as if they mixed freely in the crystals. 1 fΩ m² is 10⁻¹⁵ Ω m². In r²SCAN, PBEsol and LDA we left out the program's second self-consistent run, at 300 K and on refined k-points.", "structure_found_by": "The clean boundary is flat, ordered and at 0 K. 483 trials on interatomic potentials, ranked by the learned potential PET-MAD, proposed its forms, at the crystal's own composition. r²SCAN relaxed the best in a periodic bicrystal, whose boundaries are about 13 Å apart, and this is the lowest that ended soundly, or the simplest that ties with it. It was then set between two perfect crystals at r²SCAN's lattice, which were held at the offset of that bicrystal's grains, and r²SCAN relaxed the 19 Å between them again, in a slab with about 7 Å or more of each.", "tests": "On 15 ordered grain boundaries in 11 conductors, 25 Å of each crystal in the slab changed the resistance by at most 0.5%. Relaxing a region about 10 Å thicker around each of those boundaries changed its resistance by at most 2%. As a second code, SIESTA with TBtrans repeated 200 of our smaller ordered boundaries in PBEsol, on the same structures and by the same formula. Of those, 95 had a guest, and 183 were drawn at random. It gave no result on 2 more. Our DFT code's whole resistance differed from SIESTA's by a median 1.3%, and by at most 20%.", "lab_check": "We found no usable measurement of the resistance of a boundary or fault in such a compound. On elemental metals' clean boundaries this method missed its lab check, as in earlier studies, since real polycrystals resisted up to several times as much.", "doubts": ["Some of these results are doubtful; see the notes after them."], "results": {"r²SCAN": {"specific_resistance_fOhm_m2": 3.13, "conductance_per_fOhm_m2": 0.2472, "perfect_crystal's_ballistic_conductance_per_fOhm_m2": 1.09, "percent_of_channels_reflected": 77.4, "specific_resistance_by_spin_fOhm_m2": {"up": 5.98, "down": 6.57}, "program's_estimate_of_the_k_sum's_error_in_the_conductance_percent": 0.7}, "PBEsol": {"specific_resistance_fOhm_m2": 2.54, "conductance_per_fOhm_m2": 0.2894, "perfect_crystal's_ballistic_conductance_per_fOhm_m2": 1.09, "percent_of_channels_reflected": 73.5, "specific_resistance_by_spin_fOhm_m2": {"up": 5.01, "down": 5.14}, "program's_estimate_of_the_k_sum's_error_in_the_conductance_percent": 0.7}, "LDA": {"specific_resistance_fOhm_m2": 2.47, "conductance_per_fOhm_m2": 0.2954, "perfect_crystal's_ballistic_conductance_per_fOhm_m2": 1.09, "percent_of_channels_reflected": 73.0, "specific_resistance_by_spin_fOhm_m2": {"up": 4.94, "down": 4.93}, "program's_estimate_of_the_k_sum's_error_in_the_conductance_percent": 0.7}}, "range_across_methods_as_percent_of_their_mean": 24.4, "resistivity_that_one_such_boundary_across_a_line_every_10_nm_would_add_uOhm_cm": {"r²SCAN": 31.3, "PBEsol": 25.4, "LDA": 24.7}, "copper_calculated_likewise": {"boundary": "Σ5 (210)[001] symmetric tilt boundary", "specific_resistance_fOhm_m2": {"r²SCAN": 0.142, "PBEsol": 0.14, "LAK": 0.146}, "this_boundary's_over_that": {"r²SCAN": 22, "PBEsol": 18}}, "the_boundary": {"about": "In r²SCAN, for the clean boundary in the periodic bicrystal. A bond joins unlike atoms within 2.87 Å. An atom is disturbed if its neighbours lie, as a root mean square, over a tenth of the shortest bond from their places in either grain.", "lattice_constants_A": [4.586, 4.586, 4.586], "energy_J_m2": 2.28, "excess_volume_A3_per_A2": 0.77, "repeat's_area_A2": 44.6, "the_boundary's_plane_is": "no mirror or glide plane", "disturbed_atoms_per_nm2": 49.3, "net_bonds_missing_per_nm2": 20.2, "shortest_distances_A": {"bicrystal": {"N–N": 2.88, "N–Zr": 2.07, "Zr–Zr": 3.08}, "bulk": {"N–N": 3.24, "N–Zr": 2.29, "Zr–Zr": 3.24}}}, "its_electrons": {"method": "r²SCAN", "percent_reflected_at_0.15_eV_below_the_Fermi_level_at_it_and_0.15_eV_above": [77, 77, 76], "least_and_most_moment_muB": {"N": [0.0, 0.03], "Zr": [-0.01, 0.25]}}, "structure": {"repeat_in_the_plane_A": [[3.2427, 0.0, 0.0], [0.0, 13.7577, 0.0]], "lower_crystal": {"fills_the_heights_below_A": 3.107, "vectors_A": [[-3.2427, 0.0, 0.0], [0.0, -13.7577, 0.0], [1.6214, -5.3502, 0.5405]], "atoms_A": [["Zr", 0.053, 4.739, 2.837], ["N", 0.053, 7.031, 6.079]]}, "atoms_between_A": [["N", 1.674, 6.265, 3.38], ["Zr", 1.675, 13.139, 3.41], ["N", 0.053, 0.914, 3.909], ["Zr", 0.052, 7.798, 3.915], ["N", 1.674, 9.333, 4.442], ["Zr", 1.674, 2.441, 4.463], ["N", 0.051, 3.976, 4.982], ["Zr", 0.054, 10.851, 5.013], ["N", 1.676, 12.39, 5.541], ["Zr", 1.671, 5.501, 5.539], ["N", 0.051, 7.029, 6.083], ["Zr", 0.055, 0.158, 6.097], ["N", 1.673, 1.651, 6.658], ["Zr", 1.672, 8.569, 6.589], ["Zr", 0.045, 3.178, 7.123], ["N", 0.055, 10.093, 7.181], ["N", 1.667, 4.722, 7.683], ["Zr", 1.679, 11.632, 7.681], ["Zr", 0.044, 6.246, 8.256], ["N", 0.062, 13.125, 8.337], ["N", 1.669, 7.775, 8.791], ["Zr", 1.688, 0.912, 8.91], ["N", 0.05, 2.4, 9.294], ["Zr", 0.05, 9.309, 9.36], ["Zr", 1.647, 3.912, 9.732], ["N", 1.683, 10.846, 9.816], ["N", 0.028, 5.426, 10.34], ["Zr", 0.09, 12.256, 10.577], ["Zr", 1.663, 6.937, 10.97], ["N", 1.724, 0.063, 10.996], ["N", 0.039, 8.538, 11.328], ["Zr", 3.225, 4.424, 12.347], ["N", 0.015, 11.212, 12.371], ["Zr", 1.635, 9.718, 12.525], ["Zr", 2.824, 1.068, 12.593], ["N", 1.496, 2.754, 12.676], ["N", 1.559, 13.631, 13.89], ["Zr", 1.562, 6.59, 14.036], ["Zr", 3.231, 12.026, 14.287], ["N", 3.182, 5.098, 14.495], ["N", 1.596, 10.549, 14.856], ["Zr", 1.559, 3.584, 14.925], ["Zr", 3.202, 9.033, 15.499], ["N", 3.185, 2.113, 15.532], ["Zr", 1.567, 0.614, 15.965], ["N", 1.572, 7.475, 16.094], ["N", 3.197, 12.858, 16.512], ["Zr", 3.189, 5.933, 16.593], ["Zr", 1.58, 11.31, 17.057], ["N", 1.565, 4.388, 17.125], ["N", 3.197, 9.785, 17.651], ["Zr", 3.183, 2.885, 17.705], ["N", 1.567, 1.36, 18.163], ["Zr", 1.572, 8.248, 18.178], ["Zr", 3.191, 13.605, 18.725], ["N", 3.191, 6.722, 18.746], ["N", 1.57, 12.066, 19.249], ["Zr", 1.567, 5.192, 19.314], ["N", 3.189, 3.66, 19.827], ["Zr", 3.193, 10.556, 19.806], ["N", 1.57, 9.025, 20.346], ["Zr", 1.567, 2.127, 20.352], ["N", 3.19, 0.605, 20.907], ["Zr", 3.19, 7.494, 20.912], ["N", 1.568, 5.969, 21.457], ["Zr", 1.57, 12.836, 21.434], ["N", 3.19, 11.307, 21.97], ["Zr", 3.189, 4.429, 21.957]], "upper_crystal": {"fills_the_heights_above_A": 22.249, "vectors_A": [[3.2427, 0.0, 0.0], [0.0, 13.7577, 0.0], [-1.6214, 5.3502, 0.5405]], "atoms_A": [["Zr", 3.189, 9.019, 15.493], ["N", 3.189, 6.726, 18.736]]}}, "notes_on_the_results": {"doubts": ["In PBEsol and LDA: the program warned of lost moment.", "In the transmission's longer slab r²SCAN leaves a force of 0.33 eV/Å on a relaxed atom."]}, "run_times": ["r²SCAN relaxation between two leads, in our DFT code (120 atoms): 2,109 s on 32 vCPUs (Intel Xeon).", "r²SCAN transmission in our DFT code (180 atoms): 321 s on one H100.", "PBEsol transmission in our DFT code (180 atoms): 370 s on one H100.", "LDA transmission in our DFT code (180 atoms): 346 s on one H100."]}